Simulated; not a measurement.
{"series": "On the (10-14) face of a dichloride of the CdCl₂ type, a metal atom takes 2 NMe₂ in exchange for the surface's halide", "what_changes": "the compound", "about": "These values are gathered from the members' own records, and the series may have further members that aren't given here. A pair of members is compared in the methods that have both. The methods disagree on it if two put it in opposite orders, each by more than any stated margin, and it's otherwise too close to tell if one is within that margin. Signs are counted likewise. A percentage is null where the mean size is within the margin. Agreement between methods doesn't show that they're right.", "quantities": [{"quantity": "the energy to take up the last ligand from its acid, in eV", "methods_and_checks": ["A model of a step in thermal atomic layer etching. Materials and reagents are varied systematically, so this pair needn't be a known or workable etch. Each value is the energy of its equation's right side less the left, so a large positive one is a very unfavourable step. What isn't in square brackets is a gas. Each gas is the one written molecule, though some would condense or form dimers, as those of Al and Ga do strongly. Plane-wave PAW DFT, with no zero-point terms. Learned potentials proposed the structures, r²SCAN+rVV10 converged them, and any other method is a single point on those. RPBE has no dispersion term, so can put a state that dispersion binds, as it does a large adsorbed molecule, far too high. This sort missed our check against the temperatures at which chlorosilanes and TiCl₄ begin to etch fluoride powders, which tests only an order. Over 17 cases, the energy of an atom's whole removal from one flat face in r²SCAN+rVV10 put 28 of 38 like pairs (74%) in the measured order, where the mark was 75% and chance gives 50%. Those cases rest on seven slabs, and no other ligand or sort of surface was tested. With two or more ligands on the atom, one search alone can miss a far lower form. "], "members": [{"member": "CoCl₂", "note": "[Co with 1 NMe₂] + HNMe₂ → [Co with 2 NMe₂] + HCl. NMe₂ is dimethylamide. HSE06-D3(BJ), RPBE and rev-vdW-DF2 are less sure here.", "r²SCAN+rVV10": 0.84, "HSE06-D3(BJ)": 0.97, "rev-vdW-DF2": 0.65, "RPBE": 1.2}, {"member": "MgCl₂", "note": "[Mg with 1 NMe₂] + HNMe₂ → [Mg with 2 NMe₂] + HCl. NMe₂ is dimethylamide.", "r²SCAN+rVV10": 1.33, "HSE06-D3(BJ)": 1.31, "rev-vdW-DF2": 1.21, "RPBE": 1.6, "ωB97M-V": 1.26}, {"member": "MnCl₂", "note": "[Mn with 1 NMe₂] + HNMe₂ → [Mn with 2 NMe₂] + HCl. NMe₂ is dimethylamide.", "r²SCAN+rVV10": 1.19, "HSE06-D3(BJ)": 1.24, "rev-vdW-DF2": 1.07, "RPBE": 1.49, "ωB97M-V": 1.19}, {"member": "NiCl₂", "note": "[Ni with 1 NMe₂] + HNMe₂ → [Ni with 2 NMe₂] + HCl. NMe₂ is dimethylamide. HSE06-D3(BJ), RPBE and rev-vdW-DF2 are less sure here. Its own record lists a doubt.", "r²SCAN+rVV10": 0.9, "HSE06-D3(BJ)": 0.99, "rev-vdW-DF2": 0.64, "RPBE": 1.27}], "agreement": {"margin": 0.03, "all methods but RPBE": {"on_each_member's_sign": {"agree": 4, "disagree": 0}, "on_each_pair's_order": {"agree": 5, "disagree": 0, "too_close_to_tell": 1}}, "all methods": {"on_each_member's_sign": {"agree": 4, "disagree": 0}, "on_each_pair's_order": {"agree": 5, "disagree": 0, "too_close_to_tell": 1}}, "HSE06-D3(BJ) against r²SCAN+rVV10": {"on_each_member's_sign": {"agree": 4, "disagree": 0}, "on_each_pair's_order": {"agree": 5, "disagree": 0, "too_close_to_tell": 1}, "mean_difference": 0.0625, "mean_absolute_difference_as_percent_of_the_mean_size": 6.8, "mean_absolute_difference_in_changes_between_members_as_percent_of_their_mean_size": 27.8}, "rev-vdW-DF2 against r²SCAN+rVV10": {"on_each_member's_sign": {"agree": 4, "disagree": 0}, "on_each_pair's_order": {"agree": 5, "disagree": 0, "too_close_to_tell": 1}, "mean_difference": -0.172, "mean_absolute_difference_as_percent_of_the_mean_size": 16.2, "mean_absolute_difference_in_changes_between_members_as_percent_of_their_mean_size": 27.8}, "ωB97M-V against r²SCAN+rVV10": {"on_each_member's_sign": {"agree": 2, "disagree": 0}, "on_each_pair's_order": {"agree": 1, "disagree": 0}, "mean_difference": -0.035, "mean_absolute_difference_as_percent_of_the_mean_size": 2.8, "mean_absolute_difference_in_changes_between_members_as_percent_of_their_mean_size": 50.0}, "RPBE against r²SCAN+rVV10": {"on_each_member's_sign": {"agree": 4, "disagree": 0}, "on_each_pair's_order": {"agree": 6, "disagree": 0}, "mean_difference": 0.325, "mean_absolute_difference_as_percent_of_the_mean_size": 30.5, "mean_absolute_difference_in_changes_between_members_as_percent_of_their_mean_size": 20.5}}}, {"quantity": "the energy for the atom to leave with its ligands, in eV", "methods_and_checks": ["A model of a step in thermal atomic layer etching. Materials and reagents are varied systematically, so this pair needn't be a known or workable etch. Each value is the energy of its equation's right side less the left, so a large positive one is a very unfavourable step. What isn't in square brackets is a gas. Each gas is the one written molecule, though some would condense or form dimers, as those of Al and Ga do strongly. Plane-wave PAW DFT, with no zero-point terms. Learned potentials proposed the structures, r²SCAN+rVV10 converged them, and any other method is a single point on those. RPBE has no dispersion term, so can put a state that dispersion binds, as it does a large adsorbed molecule, far too high. This sort missed our check against the temperatures at which chlorosilanes and TiCl₄ begin to etch fluoride powders, which tests only an order. Over 17 cases, the energy of an atom's whole removal from one flat face in r²SCAN+rVV10 put 28 of 38 like pairs (74%) in the measured order, where the mark was 75% and chance gives 50%. Those cases rest on seven slabs, and no other ligand or sort of surface was tested. With two or more ligands on the atom, one search alone can miss a far lower form. "], "members": [{"member": "CoCl₂", "note": "[Co with 2 NMe₂] → [vacancy] + Co(NMe₂)₂. HSE06-D3(BJ), RPBE and rev-vdW-DF2 are less sure here.", "r²SCAN+rVV10": 3.42, "HSE06-D3(BJ)": 3.67, "rev-vdW-DF2": 2.61, "RPBE": 0.69}, {"member": "MgCl₂", "note": "[Mg with 2 NMe₂] → [vacancy] + Mg(NMe₂)₂.", "r²SCAN+rVV10": 4.24, "HSE06-D3(BJ)": 4.33, "rev-vdW-DF2": 3.91, "RPBE": 2.25, "ωB97M-V": 4.34}, {"member": "MnCl₂", "note": "[Mn with 2 NMe₂] → [vacancy] + Mn(NMe₂)₂.", "r²SCAN+rVV10": 3.35, "HSE06-D3(BJ)": 3.57, "rev-vdW-DF2": 2.74, "RPBE": 0.94, "ωB97M-V": 3.82}, {"member": "NiCl₂", "note": "[Ni with 2 NMe₂] → [vacancy] + Ni(NMe₂)₂. The Ni ion's spin changes, on which methods differ much. HSE06-D3(BJ), RPBE and rev-vdW-DF2 are less sure here. Its own record lists a doubt.", "r²SCAN+rVV10": 3.6, "HSE06-D3(BJ)": 3.6, "rev-vdW-DF2": 2.62, "RPBE": 0.58}], "agreement": {"margin": 0.03, "all methods but RPBE": {"on_each_member's_sign": {"agree": 4, "disagree": 0}, "on_each_pair's_order": {"agree": 3, "disagree": 3}}, "all methods": {"on_each_member's_sign": {"agree": 4, "disagree": 0}, "on_each_pair's_order": {"agree": 3, "disagree": 3}}, "HSE06-D3(BJ) against r²SCAN+rVV10": {"on_each_member's_sign": {"agree": 4, "disagree": 0}, "on_each_pair's_order": {"agree": 4, "disagree": 1, "too_close_to_tell": 1}, "mean_difference": 0.14, "mean_absolute_difference_as_percent_of_the_mean_size": 3.8, "mean_absolute_difference_in_changes_between_members_as_percent_of_their_mean_size": 30.9}, "rev-vdW-DF2 against r²SCAN+rVV10": {"on_each_member's_sign": {"agree": 4, "disagree": 0}, "on_each_pair's_order": {"agree": 3, "disagree": 2, "too_close_to_tell": 1}, "mean_difference": -0.682, "mean_absolute_difference_as_percent_of_the_mean_size": 18.7, "mean_absolute_difference_in_changes_between_members_as_percent_of_their_mean_size": 75.4}, "ωB97M-V against r²SCAN+rVV10": {"on_each_member's_sign": {"agree": 2, "disagree": 0}, "on_each_pair's_order": {"agree": 1, "disagree": 0}, "mean_difference": 0.285, "mean_absolute_difference_as_percent_of_the_mean_size": 7.5, "mean_absolute_difference_in_changes_between_members_as_percent_of_their_mean_size": 41.6}, "RPBE against r²SCAN+rVV10": {"on_each_member's_sign": {"agree": 4, "disagree": 0}, "on_each_pair's_order": {"agree": 3, "disagree": 3}, "mean_difference": -2.54, "mean_absolute_difference_as_percent_of_the_mean_size": 69.5, "mean_absolute_difference_in_changes_between_members_as_percent_of_their_mean_size": 119.6}}}, {"quantity": "the energy of the whole removal from this site, in eV", "methods_and_checks": ["A model of a step in thermal atomic layer etching. Materials and reagents are varied systematically, so this pair needn't be a known or workable etch. Each value is the energy of its equation's right side less the left, so a large positive one is a very unfavourable step. What isn't in square brackets is a gas. Each gas is the one written molecule, though some would condense or form dimers, as those of Al and Ga do strongly. Plane-wave PAW DFT, with no zero-point terms. Learned potentials proposed the structures, r²SCAN+rVV10 converged them, and any other method is a single point on those. RPBE has no dispersion term, so can put a state that dispersion binds, as it does a large adsorbed molecule, far too high. This sort missed our check against the temperatures at which chlorosilanes and TiCl₄ begin to etch fluoride powders, which tests only an order. Over 17 cases, the energy of an atom's whole removal from one flat face in r²SCAN+rVV10 put 28 of 38 like pairs (74%) in the measured order, where the mark was 75% and chance gives 50%. Those cases rest on seven slabs, and no other ligand or sort of surface was tested. With two or more ligands on the atom, one search alone can miss a far lower form. "], "members": [{"member": "CoCl₂", "note": "[surface] + 2 HNMe₂ → [vacancy] + Co(NMe₂)₂ + 2 HCl. HSE06-D3(BJ), RPBE and rev-vdW-DF2 are less sure here.", "r²SCAN+rVV10": 4.88, "HSE06-D3(BJ)": 5.39, "rev-vdW-DF2": 3.78, "RPBE": 2.8, "ωB97M-V": 5.53}, {"member": "MgCl₂", "note": "[surface] + 2 HNMe₂ → [vacancy] + Mg(NMe₂)₂ + 2 HCl.", "r²SCAN+rVV10": 6.72, "HSE06-D3(BJ)": 6.78, "rev-vdW-DF2": 6.15, "RPBE": 5.21, "ωB97M-V": 6.69}, {"member": "MnCl₂", "note": "[surface] + 2 HNMe₂ → [vacancy] + Mn(NMe₂)₂ + 2 HCl.", "r²SCAN+rVV10": 5.54, "HSE06-D3(BJ)": 5.86, "rev-vdW-DF2": 4.69, "RPBE": 3.67, "ωB97M-V": 6.02}, {"member": "NiCl₂", "note": "[surface] + 2 HNMe₂ → [vacancy] + Ni(NMe₂)₂ + 2 HCl. The Ni ion's spin changes, on which methods differ much. RPBE and rev-vdW-DF2 are less sure here. Its own record lists a doubt.", "r²SCAN+rVV10": 5.13, "HSE06-D3(BJ)": 5.33, "rev-vdW-DF2": 3.77, "RPBE": 2.78, "ωB97M-V": 5.61}], "agreement": {"margin": 0.03, "all methods but RPBE": {"on_each_member's_sign": {"agree": 4, "disagree": 0}, "on_each_pair's_order": {"agree": 5, "disagree": 1}}, "all methods": {"on_each_member's_sign": {"agree": 4, "disagree": 0}, "on_each_pair's_order": {"agree": 5, "disagree": 1}}, "HSE06-D3(BJ) against r²SCAN+rVV10": {"on_each_member's_sign": {"agree": 4, "disagree": 0}, "on_each_pair's_order": {"agree": 5, "disagree": 1}, "mean_difference": 0.273, "mean_absolute_difference_as_percent_of_the_mean_size": 4.9, "mean_absolute_difference_in_changes_between_members_as_percent_of_their_mean_size": 24.8}, "rev-vdW-DF2 against r²SCAN+rVV10": {"on_each_member's_sign": {"agree": 4, "disagree": 0}, "on_each_pair's_order": {"agree": 5, "disagree": 0, "too_close_to_tell": 1}, "mean_difference": -0.97, "mean_absolute_difference_as_percent_of_the_mean_size": 17.4, "mean_absolute_difference_in_changes_between_members_as_percent_of_their_mean_size": 44.2}, "ωB97M-V against r²SCAN+rVV10": {"on_each_member's_sign": {"agree": 4, "disagree": 0}, "on_each_pair's_order": {"agree": 6, "disagree": 0}, "mean_difference": 0.395, "mean_absolute_difference_as_percent_of_the_mean_size": 7.4, "mean_absolute_difference_in_changes_between_members_as_percent_of_their_mean_size": 34.4}, "RPBE against r²SCAN+rVV10": {"on_each_member's_sign": {"agree": 4, "disagree": 0}, "on_each_pair's_order": {"agree": 5, "disagree": 0, "too_close_to_tell": 1}, "mean_difference": -1.95, "mean_absolute_difference_as_percent_of_the_mean_size": 35.1, "mean_absolute_difference_in_changes_between_members_as_percent_of_their_mean_size": 46.0}}}, {"quantity": "the energy of the whole removal from the bulk crystal, in eV", "methods_and_checks": ["A model of a step in thermal atomic layer etching. Materials and reagents are varied systematically, so this pair needn't be a known or workable etch. Each value is the energy of its equation's right side less the left, so a large positive one is a very unfavourable step. What isn't in square brackets is a gas. Each gas is the one written molecule, though some would condense or form dimers, as those of Al and Ga do strongly. Plane-wave PAW DFT, with no zero-point terms. Learned potentials proposed the structures, r²SCAN+rVV10 converged them, and any other method is a single point on those. RPBE has no dispersion term, so can put a state that dispersion binds, as it does a large adsorbed molecule, far too high. This sort missed our check against the temperatures at which chlorosilanes and TiCl₄ begin to etch fluoride powders, which tests only an order. Over 17 cases, the energy of an atom's whole removal from one flat face in r²SCAN+rVV10 put 28 of 38 like pairs (74%) in the measured order, where the mark was 75% and chance gives 50%. Those cases rest on seven slabs, and no other ligand or sort of surface was tested. With two or more ligands on the atom, one search alone can miss a far lower form. "], "members": [{"member": "CoCl₂", "note": "[Co's share of the crystal] + 2 HNMe₂ → Co(NMe₂)₂ + 2 HCl.", "r²SCAN+rVV10": 4.33, "HSE06-D3(BJ)": 4.72, "rev-vdW-DF2": 3.54, "RPBE": 2.69, "ωB97M-V": 4.8}, {"member": "MgCl₂", "note": "[Mg's share of the crystal] + 2 HNMe₂ → Mg(NMe₂)₂ + 2 HCl.", "r²SCAN+rVV10": 6.04, "HSE06-D3(BJ)": 6.09, "rev-vdW-DF2": 5.5, "RPBE": 4.75, "ωB97M-V": 6.0}, {"member": "MnCl₂", "note": "[Mn's share of the crystal] + 2 HNMe₂ → Mn(NMe₂)₂ + 2 HCl.", "r²SCAN+rVV10": 5.02, "HSE06-D3(BJ)": 5.26, "rev-vdW-DF2": 4.28, "RPBE": 3.47, "ωB97M-V": 5.4}, {"member": "NiCl₂", "note": "[Ni's share of the crystal] + 2 HNMe₂ → Ni(NMe₂)₂ + 2 HCl. The Ni ion's spin changes, on which methods differ much. Its own record lists a doubt.", "r²SCAN+rVV10": 4.32, "HSE06-D3(BJ)": 4.59, "rev-vdW-DF2": 3.05, "RPBE": 2.28, "ωB97M-V": 4.76}], "agreement": {"margin": 0.03, "all methods but RPBE": {"on_each_member's_sign": {"agree": 4, "disagree": 0}, "on_each_pair's_order": {"agree": 5, "disagree": 0, "too_close_to_tell": 1}}, "all methods": {"on_each_member's_sign": {"agree": 4, "disagree": 0}, "on_each_pair's_order": {"agree": 5, "disagree": 0, "too_close_to_tell": 1}}, "HSE06-D3(BJ) against r²SCAN+rVV10": {"on_each_member's_sign": {"agree": 4, "disagree": 0}, "on_each_pair's_order": {"agree": 5, "disagree": 0, "too_close_to_tell": 1}, "mean_difference": 0.237, "mean_absolute_difference_as_percent_of_the_mean_size": 4.8, "mean_absolute_difference_in_changes_between_members_as_percent_of_their_mean_size": 17.9}, "rev-vdW-DF2 against r²SCAN+rVV10": {"on_each_member's_sign": {"agree": 4, "disagree": 0}, "on_each_pair's_order": {"agree": 5, "disagree": 0, "too_close_to_tell": 1}, "mean_difference": -0.835, "mean_absolute_difference_as_percent_of_the_mean_size": 16.9, "mean_absolute_difference_in_changes_between_members_as_percent_of_their_mean_size": 38.3}, "ωB97M-V against r²SCAN+rVV10": {"on_each_member's_sign": {"agree": 4, "disagree": 0}, "on_each_pair's_order": {"agree": 5, "disagree": 0, "too_close_to_tell": 1}, "mean_difference": 0.312, "mean_absolute_difference_as_percent_of_the_mean_size": 6.7, "mean_absolute_difference_in_changes_between_members_as_percent_of_their_mean_size": 27.2}, "RPBE against r²SCAN+rVV10": {"on_each_member's_sign": {"agree": 4, "disagree": 0}, "on_each_pair's_order": {"agree": 5, "disagree": 0, "too_close_to_tell": 1}, "mean_difference": -1.63, "mean_absolute_difference_as_percent_of_the_mean_size": 33.1, "mean_absolute_difference_in_changes_between_members_as_percent_of_their_mean_size": 40.0}}}]}